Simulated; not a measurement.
{"formula": "SrAgScS3", "space_group": "P2_1/m", "property": "dielectric response", "method": {"name": "r²SCAN perturbation theory, at 0 K", "program": "dft", "known_error": "In our tests against measurements, in r²SCAN, electronic permittivities over 5, in transition metals' compounds, were typically 16% too high (12 crystals), and static ones under 20 in those compounds were 13% off (10, mostly measured at room temperature)."}, "notes": ["In our tests on crystals that have gaps under 1.5 eV and no Pb or Bi, the electronic permittivity was up to 40% off.", "The indices and the reflectance, at normal incidence, hold well below the gap and above the vibrations, and the polarisability is by Clausius and Mossotti's relation. A single permittivity is a mean over directions, and the single index and the reflectance follow from the mean electronic permittivity. The principal indices are listed lowest first, and the birefringence is their spread.", "Tensors have x along a and y in the plane of a and b, and a Born tensor is that of the atom at its site's listed position, with a row for each direction of the field. An element's sites are numbered in the structure's order.", "The listed frequencies are harmonic, at Γ and transverse, with each degenerate set given once. Stability away from Γ wasn't calculated.", "The remaining notes are on the crystal's structure and ground state.", "r²SCAN puts Cu's and Ag's filled d levels too high, so such a compound's gap is typically 0.6 to 1.1 eV too narrow, and can close."], "caution": "Some of these results are doubtful; see the notes after them.", "structure": {"cell": {"a": 7.842, "b": 3.927, "c": 8.855, "beta": 106.18}, "sites": [["Ag", "2e", 0.1014, 0.25, 0.091], ["Sr", "2e", 0.2164, 0.25, 0.7491], ["Sc", "2e", 0.6764, 0.25, 0.6573], ["S", "2e", 0.1045, 0.25, 0.3717], ["S", "2e", 0.5519, 0.25, 0.3556], ["S", "2e", 0.7226, 0.25, 0.9664]], "relaxed_in": "r²SCAN", "starting_structure": "a calculated one from the Alexandria database"}, "values": {"static_permittivity": 17.7, "electronic_permittivity": 6.38, "ionic_permittivity": 11.3, "refractive_index": 2.53, "principal_refractive_indices": [2.378, 2.585, 2.608], "birefringence": 0.23, "reflectance_below_the_gap": 0.187, "electronic_polarisability_Å3_per_formula_unit": 20.1, "static_permittivity_tensor": [[14.9, 0, 3.9], [0, 19.3, 0], [3.9, 0, 18.8]], "electronic_permittivity_tensor": [[5.94, 0, 0.5], [0, 6.68, 0], [0.5, 0, 6.51]], "born_charges_e": [{"site": "Ag", "mean": 0.63, "tensor": [[0.78, 0, 0.02], [0, 0.71, 0], [0.23, 0, 0.39]]}, {"site": "Sr", "mean": 2.84, "tensor": [[3.1, 0, -0.52], [0, 2.49, 0], [-0.4, 0, 2.93]]}, {"site": "Sc", "mean": 3.65, "tensor": [[2.51, 0, 1.02], [0, 4.53, 0], [0.69, 0, 3.91]]}, {"site": "S1", "mean": -2.35, "tensor": [[-2.31, 0, -0.02], [0, -2.82, 0], [-0.15, 0, -1.92]]}, {"site": "S2", "mean": -2.53, "tensor": [[-2.38, 0, -0.26], [0, -2.94, 0], [-0.22, 0, -2.28]]}, {"site": "S3", "mean": -2.24, "tensor": [[-1.7, 0, -0.24], [0, -1.97, 0], [-0.13, 0, -3.04]]}], "infrared_active_frequencies_cm-1": [50, 67, 95, 115, 116, 155, 168, 173, 215, 216, 226, 253, 267, 299, 302], "permittivity_that_each_adds": [0.04, 0.04, 0.36, 2.02, 0.07, 1.59, 2.66, 1.45, 0.48, 0.81, 0.96, 0.14, 0.06, 0.29, 0.32], "other_optical_frequencies_cm-1": [56, 69, 83, 105, 109, 128, 131, 159, 177, 187, 193, 235, 238, 244, 250, 274, 294, 306], "highest_polar_longitudinal_frequency_cm-1": 346}, "ground_state": {"method": "r²SCAN", "program": "dft", "energy_above_hull_meV_per_atom": 45, "magnetic_order": "none"}, "notes_on_the_results": {"notes": ["The k-mesh may be coarse for the vibrations. It wasn't refined further, since a small error in their forces would change the static permittivity by under 4%.", "The least direct gap is only 1.09 eV in r²SCAN, whose gaps are usually too narrow, so the electronic permittivity and the figures that grow with it may be too large. In our tests r²SCAN's ε∞ was 7% above measurement in GaAs, but 29% in Cu₂O, whose band edge has d states.", "Of the 11.3 that the ions add to the mean permittivity, 2.66 comes from the vibration at 168 cm⁻¹ (kinetic energy 65% S and 33% Sc), 2.02 from that at 115 cm⁻¹ (42% S, 36% Sr, 12% Sc and 10% Ag) and 1.59 from that at 155 cm⁻¹ (47% Sr, 38% S and 14% Sc). The lowest vibration that adds 0.1 or more is at 95 cm⁻¹ (49% Ag, 24% S and 23% Sr), and adds 0.36. The polar vibrations' mean frequency, weighted by what each adds and taken over inverse squares, is 155 cm⁻¹. That leaves out those under 95 cm⁻¹, which together add only 0.08.", "The lowest optical vibration's kinetic energy is 49% Ag, 34% Sr and 12% S, and the highest one's 94% S.", "The structure's symmetry forbids piezoelectricity."]}, "run_times": {"this_property": ["r²SCAN DFPT Γ-point phonons, permittivity and Born charges with their ground state (12 atoms, 80 k-points, further k-points of its own for the field's response): 98 s on 16 vCPUs (Intel Xeon)."]}}